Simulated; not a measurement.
{"material": "amorphous Si₅₇B₄₃ oxynitride with 16% N", "family": "silicate glasses and oxynitrides", "design": {"base": "B", "second": "Si", "second_percent": 57, "third": null, "third_percent": 0, "fourth": null, "fourth_percent": 0, "nitrogen": 16}, "nominal_atomic_percent": {"B": 16.21, "N": 9.97, "O": 52.34, "Si": 21.49}, "method": "One cell of this glass, which learned potentials quenched from the melt and DFT then relaxed. One cell's values scatter about the glass's. Springs kept the hot anions from pairing. So fast a quench leaves more disorder than a real glass has, and the composition may really crystallise or unmix. VASP then calculated the cells in r²SCAN+rVV10 at one k-point, without spin. A cell counts as relaxed if no force is over 0.15 eV/Å. A learned potential proposes how the ions follow a strain or a field, and directions in which it slides are pinned. That can leave one cell's modulus a fifth too high. The moduli are Voigt's averages, an upper bound. Neighbours are counted within 1.32 times the cation's usual distance to its three nearest anions, and their means are over the cations. The mean bond length averages each kind of bond's median. The formation energy is from the elements' crystals and molecules, whose runs had their own cutoff and k-meshes, with no correction. The electrons' responses are plain r²SCAN's. The spectrum is of independent electrons on a finer mesh, with the empty bands raised by HSE06's shift. Tauc's line is fitted where α is 30,000 to 200,000 per cm, and no gap is given where it ends well below the cells' lowest transitions. The index is at 633 nm, from ε∞ in a finite field, with that spectrum's dispersion.", "check_against_measurements": {"summary": "Against measurements on dense films and bulk glasses of oxides and oxynitrides, this method's mean error, and its root-mean-square error in a change, were: density 1% low and 5% (45 cases); Young's modulus 18% low and 21% (29 cases); index 1% high and 3% (34 cases); dielectric constant κ 3% low and 37% (76 cases); Tauc gap 13% low and 23% (31 cases, and 1 with no value). Over amorphous materials of all sorts, they were 1% high and 2% for 50 bond lengths, and 1% high and 13% for 53 coordination numbers. No formation energy or thermal conductivity was compared.", "properties": {"density": {"bar": "met", "least_change_taken_as_resolved": "12%"}, "Young's modulus": {"bar": "missed, with an error in a change of 21% (23% among films), against a bar of 11% and 64% for predicting no change", "least_change_taken_as_resolved": "26%"}, "refractive index": {"bar": "missed, with an error in a change of 4.1% among films, against a bar of 3.5% and 19% for predicting no change", "least_change_taken_as_resolved": "7%"}, "dielectric constant κ": {"bar": "missed, with an error in a change of 37% (45% among films), against a bar of 15% and 90% for predicting no change", "least_change_taken_as_resolved": "57%"}, "Tauc gap": {"bar": "missed, with an error in a change of 23%, against a bar of 9% and 39% for predicting no change", "least_change_taken_as_resolved": "26%"}, "mean bond length": {"bar": "missed, with an error in a change of 2.7% among films, against a bar of 2% and 22% for predicting no change", "least_change_taken_as_resolved": "4%"}, "mean coordination number": {"bar": "missed, with an error in a change of 13% (15% among films), against a bar of 10% and 69% for predicting no change", "least_change_taken_as_resolved": "17%"}}}, "caution": "Some of these results are doubtful; see the notes after them.", "atoms_in_the_cell": {"B": 16, "N": 10, "O": 53, "Si": 22}, "density_g_per_cm3": 2.206, "youngs_modulus_gpa": 63.076, "mean_coordination": 3.526, "mean_bond_length_angstrom": 1.553, "formation_energy_ev_per_atom": -2.443, "static_dielectric_constant": 4.161, "refractive_index": 1.544, "tauc_gap_ev": 6.017, "bulk_modulus_gpa": 34.852, "shear_modulus_gpa": 26.317, "electronic_dielectric_constant": 2.351, "hse06_gap_between_levels_at_gamma_ev": 5.053, "failures": [], "structure_from_the_learned_potential": {"cubic_cell_side_angstrom": 11.011, "positions_angstrom": {"B": [[8.797, 4.616, 9.949], [9.731, 6.763, 10.569], [4.83, 3.504, 0.748], [7.689, 6.107, 0.692], [10.44, 1.461, 4.658], [0.42, 5.426, 4.712], [5.222, 0.994, 0.668], [5.806, 10.143, 8.788], [3.662, 0.105, 9.749], [9.571, 6.178, 8.294], [5.044, 8.594, 3.417], [0.477, 1.714, 1.114], [1.286, 0.059, 8.494], [10.496, 1.674, 7.965], [4.597, 4.163, 8.782], [6.441, 8.729, 7.016]], "N": [[1.055, 4.913, 3.513], [0.355, 2.569, 4.701], [3.881, 8.638, 2.548], [8.84, 5.671, 10.913], [4.379, 4.64, 0.369], [10.682, 9.216, 2.487], [5.443, 2.352, 1.202], [9.419, 6.553, 6.9], [2.201, 10.97, 9.597], [4.924, 5.521, 8.874]], "O": [[2.227, 6.717, 1.564], [4.137, 0.719, 10.897], [2.332, 9.205, 0.517], [7.126, 8.443, 5.86], [2.192, 9.684, 4.965], [10.412, 1.767, 0.267], [0.295, 2.673, 7.464], [8.098, 0.792, 10.43], [2.812, 2.741, 3.582], [7.8, 6.436, 2.022], [5.967, 6.143, 4.017], [8.345, 5.625, 4.513], [8.492, 3.33, 10.252], [4.429, 1.396, 5.295], [4.527, 8.506, 4.729], [4.411, 6.046, 6.166], [6.921, 4.142, 2.673], [10.628, 9.105, 5.427], [1.388, 0.708, 1.096], [6.251, 10.683, 5.013], [0.639, 2.762, 1.966], [10.912, 9.947, 10.865], [6.514, 6.248, 0.021], [8.749, 3.856, 6.263], [1.487, 10.514, 7.241], [6.888, 1.929, 6.292], [4.528, 10.628, 8.814], [6.536, 9.774, 9.88], [2.554, 3.125, 6.16], [10.102, 6.989, 9.244], [2.049, 7.343, 4.104], [9.148, 1.697, 7.757], [5.795, 7.751, 7.731], [0.967, 7.884, 6.846], [3.63, 5.513, 3.484], [10.117, 7.583, 0.516], [10.852, 0.297, 4.113], [8.572, 9.858, 4.132], [0.058, 0.663, 8.656], [9.187, 1.514, 5.183], [4.174, 7.38, 10.97], [0.568, 4.866, 5.965], [8.203, 2.155, 1.642], [4.84, 3.838, 4.941], [10.764, 6.614, 4.658], [6.369, 8.784, 3.238], [8.438, 9.572, 0.774], [9.119, 4.924, 8.645], [6.519, 1.795, 3.668], [6.864, 5.524, 6.828], [6.171, 0.072, 1.045], [6.39, 9.972, 7.551], [4.368, 2.976, 8.631]], "Si": [[3.181, 7.987, 1.11], [4.969, 6.0, 10.606], [6.03, 1.233, 5.097], [1.178, 9.379, 6.178], [10.611, 7.424, 6.038], [7.29, 5.587, 3.289], [8.828, 2.032, 0.145], [3.024, 8.611, 4.081], [7.353, 10.506, 0.055], [1.416, 10.455, 0.057], [8.454, 2.289, 6.406], [10.153, 9.853, 3.85], [4.693, 5.426, 4.681], [3.628, 2.756, 4.998], [7.11, 9.429, 4.554], [1.251, 3.194, 3.375], [6.8, 2.579, 2.32], [5.497, 6.211, 7.374], [2.197, 6.101, 3.054], [8.317, 5.401, 6.123], [10.034, 9.127, 0.993], [0.939, 3.28, 6.135]]}}, "structure_relaxed_by_dft": {"cubic_cell_side_angstrom": 11.022, "positions_angstrom": {"B": [[8.753, 4.652, 9.941], [9.695, 6.804, 10.522], [4.81, 3.469, 0.743], [7.653, 6.157, 0.706], [10.488, 1.431, 4.724], [0.417, 5.418, 4.724], [5.223, 0.969, 0.678], [5.832, 10.163, 8.774], [3.669, 0.076, 9.749], [9.59, 6.158, 8.267], [5.029, 8.613, 3.396], [0.467, 1.732, 1.118], [1.287, 0.041, 8.492], [10.511, 1.708, 8.048], [4.763, 4.135, 8.788], [6.482, 8.748, 6.992]], "N": [[1.069, 4.893, 3.544], [0.375, 2.549, 4.75], [3.858, 8.625, 2.53], [8.728, 5.77, 10.829], [4.338, 4.587, 0.328], [10.719, 9.191, 2.468], [5.44, 2.329, 1.221], [9.409, 6.535, 6.875], [2.208, 10.962, 9.594], [4.988, 5.517, 8.881]], "O": [[2.189, 6.724, 1.578], [4.146, 0.694, 10.903], [2.308, 9.216, 0.513], [7.157, 8.472, 5.821], [2.156, 9.698, 4.933], [10.406, 1.829, 0.278], [0.305, 2.688, 7.514], [8.097, 0.814, 10.479], [2.833, 2.726, 3.624], [7.862, 6.459, 2.033], [5.973, 6.177, 4.01], [8.343, 5.588, 4.497], [8.452, 3.382, 10.326], [4.463, 1.423, 5.346], [4.51, 8.547, 4.721], [4.419, 6.088, 6.17], [6.878, 4.19, 2.615], [10.611, 9.117, 5.393], [1.368, 0.716, 1.07], [6.268, 10.711, 4.968], [0.653, 2.748, 2.006], [10.904, 9.964, 10.859], [6.413, 6.286, 0.167], [8.769, 3.826, 6.244], [1.451, 10.507, 7.231], [6.93, 1.89, 6.346], [4.543, 10.621, 8.811], [6.577, 9.805, 9.862], [2.567, 3.147, 6.197], [10.118, 6.988, 9.206], [2.047, 7.333, 4.129], [9.15, 1.788, 7.918], [5.858, 7.755, 7.711], [0.936, 7.889, 6.816], [3.636, 5.532, 3.48], [10.127, 7.586, 0.475], [10.844, 0.309, 4.054], [8.573, 9.882, 4.056], [0.072, 0.662, 8.675], [9.301, 1.414, 5.39], [4.096, 7.341, 10.948], [0.568, 4.873, 5.987], [8.199, 2.167, 1.677], [4.85, 3.873, 4.963], [10.76, 6.605, 4.643], [6.354, 8.795, 3.212], [8.448, 9.569, 0.774], [9.16, 4.897, 8.641], [6.559, 1.874, 3.724], [6.866, 5.491, 6.81], [6.173, 0.043, 1.054], [6.416, 9.988, 7.533], [4.637, 2.934, 8.615]], "Si": [[3.145, 7.98, 1.092], [4.932, 5.974, 10.62], [6.062, 1.249, 5.13], [1.149, 9.386, 6.153], [10.588, 7.427, 6.013], [7.292, 5.61, 3.273], [8.816, 2.068, 0.17], [3.005, 8.616, 4.068], [7.368, 10.514, 0.061], [1.401, 10.466, 0.04], [8.489, 2.268, 6.507], [10.159, 9.869, 3.801], [4.7, 5.46, 4.683], [3.651, 2.775, 5.042], [7.118, 9.452, 4.509], [1.267, 3.171, 3.415], [6.788, 2.608, 2.335], [5.523, 6.218, 7.374], [2.183, 6.096, 3.064], [8.321, 5.368, 6.107], [10.047, 9.119, 0.98], [0.944, 3.291, 6.183]]}}, "notes_on_the_results": {"known_limit": "Over the 6 cells of amorphous Si₅₇B₄₃ oxynitride with 16% N, 7 of the 96 B atoms have only two neighbours. The learned potential's fast quench often leaves such atoms, so boron's coordination here, and the properties that depend on it, needn't be a real glass's."}, "run_times": ["melt and quench on the learned potential PET-MAD-S 1.6 (with VASP's single points, to correct its pressure), 6 runs (98 to 101 atoms): 5,871 to 7,536 s each on 4 vCPUs (AMD EPYC).", "r²SCAN+rVV10 relaxation in VASP, 6 runs (98 to 101 atoms): 303 to 777 s each on 16 vCPUs (AMD EPYC).", "r²SCAN response to a field in VASP, 4 runs (98 to 101 atoms): 1,172 to 1,448 s each on 16 vCPUs (AMD EPYC).", "r²SCAN response to a field in VASP (again, by damped steps, as the Born charges had missed their sum rule), 2 runs (98 to 101 atoms): 1,072 to 2,133 s each on 16 vCPUs (AMD EPYC, Intel Xeon).", "r²SCAN+rVV10 force constants in VASP, 4 runs (98 to 101 atoms): 338 to 686 s each on 16 vCPUs (AMD EPYC, Intel Xeon).", "r²SCAN+rVV10 elastic constants in VASP, 6 runs (98 to 101 atoms): 614 to 1,091 s each on 16 vCPUs (AMD EPYC, Intel Xeon).", "HSE06 levels in VASP, 4 runs (98 to 101 atoms): 82 to 120 s each on 16 vCPUs (AMD EPYC, Intel Xeon).", "r²SCAN optical spectrum in VASP, 4 runs (98 to 101 atoms): 411 to 725 s each on 16 vCPUs (AMD EPYC)."]}